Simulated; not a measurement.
{"material": "Zr(0001) on Mg-ended KMgF₃(001) (cubic perovskite structure)", "family": "metal films on oxides and halides", "design": {"metal": "Zr(0001)", "substrate": "KMgF3(001):Mg"}, "interface": "Zr(0001) on Mg-ended KMgF₃(001) (cubic perovskite structure)", "metal_structure": "hcp", "model": "A clean film on a clean face, at 0 K. It is strained to a common cell with at least six of its atoms to a layer, and never to a smaller one or a multiple of that, even where the two lattices match, so it usually meets the face at many different sites. The work of adhesion is the work to part them, or twice the metal's surface energy if that is less. The contact angle follows from it by the Young–Dupré equation.", "method": "r²SCAN+rVV10 with PAW at 450 eV, in the DFT code. The learned potential PET-MAD searched for the face's reconstruction and the film's placing, and DFT relaxed the lowest that it found, with the ceramic's lower half held and the film's outer layers rigid. There is no dipole correction. Each material's crystal and surface energy, and an insulator's band edges, were calculated once beforehand, and aren't among this design's timed runs.", "check_against_measurements": {"summary": "The work of adhesion was compared with published wetting, mostly read at second hand (Harding 1970, Ogino 1973, Li 1992, Gladkikh 2015, and others). Nearly all is of liquid drops, whose works were divided by 0.78, the median ratio of the liquids' measured tensions to the calculated surface energies. On 46 pairs, changes were 0.73 J/m² off, against 0.84 for predicting none, but changes of substrate alone were no better than predicting none, and Fe, Co and Ni on silica came out about 1 J/m² too low. So the least change is supported only for a change of metal. A single contact angle, fitted to all pairs, does better, at 0.60. Pairs that reacted in the laboratory were left out, though some are allowed here, such as Ti on MgO. The angle was not scored, and the height and the barrier are unchecked. Three pairs that were found later, on Y₂O₃ and BaTiO₃, were missed by 0.4 to 0.6 J/m², and leave those figures nearly as they are. Only 16 of the listed crystals were compared, so the rest are unchecked, as are films of Sb, Bi and compounds.", "properties": {"work of adhesion": {"bar": "missed, with an error in a change of 0.73 J/m² where at most 0.45 was allowed, and 73% of signs right where 80% were needed", "least_change_taken_as_resolved": "0.8 J/m²"}}, "failed": {"a work of adhesion's change between two substrates": "an error in a change of 0.68 J/m², against a bar of 0.45 and 0.60 for predicting no change"}}, "warnings": ["This face's ending names its highest atoms, or an ionic crystal's highest cation, which needn't make up its whole outer plane."], "work_of_adhesion_J_per_m2": 0.96, "work_to_part_J_per_m2": 0.96, "work_to_part_before_sides_relax_J_per_m2": 1.4, "work_to_part_by_PET_MAD_J_per_m2": 0.77, "given_back_as_sides_relax_J_per_m2": {"film": 0.15, "ceramic": 0.3}, "contact_angle_degrees": 121, "metal_surface_energy_J_per_m2": 1.95, "ceramic_surface_energy_mean_of_both_faces_J_per_m2": 0.71, "first_layer_above_highest_ceramic_atom_angstrom": 2.47, "first_layer_to_nearest_ceramic_atom": {"Zr–K": {"least_angstrom": 4.82, "mean_angstrom": 5.08, "film_atoms": 9, "film_atoms_near_the_least": 5, "near_means_within_angstrom": 0.35}, "Zr–F": {"least_angstrom": 2.25, "mean_angstrom": 2.83, "film_atoms": 9, "film_atoms_near_the_least": 5, "near_means_within_angstrom": 0.35}, "Zr–Mg": {"least_angstrom": 3.23, "mean_angstrom": 3.3, "film_atoms": 9, "film_atoms_near_the_least": 9, "near_means_within_angstrom": 0.35}}, "in_the_top_angstrom_of_a_cell_of_the_bare_face": "2 F and 1 Mg", "area_angstrom2": 78.5, "film_principal_strains": [0.0005, -0.0373], "angle_as_laid_between_film_shortest_in_plane_bond_and_face_shortest_repeat_degrees": 15.9, "k_mesh": [5, 2, 1], "electron_barrier_with_HSE06_edges_eV": 3.27, "ceramic_HSE06_gap_on_its_mesh_eV": 9.72, "barrier_range_over_the_middle_atoms_eV": 0.31, "barrier_definition": "The bulk's HSE06 conduction edge, lined up on the electrostatic potential at the slab's middle atoms, less the slab's r²SCAN+rVV10 Fermi level. The range is the span of those atoms' line-ups. That span is between single sites of a thin, relaxed slab, and isn't the mean's error. In 173 test designs the innermost atoms alone moved the mean by at most about 0.25 eV.", "bulk_HSE06_and_r2SCAN_edges_seconds_on_16_CPUs": 21, "crystals": ["KMgF₃ is indexed in Pm-3m, with a = 3.962 Å, as DFT relaxed it. It started from the Crystallography Open Database's entry 9006966, which PET-MAD relaxed first."], "structure_relaxed_by_PET_MAD": {"cell_angstrom": [[3.962, 3.962, 0.0], [-11.886, 7.924, 0.0], [0.0, 0.0, 31.592]], "elements": ["K", "K", "K", "K", "K", "F", "F", "F", "F", "F", "Mg", "Mg", "Mg", "Mg", "Mg", "F", "F", "F", "F", "F", "F", "F", "F", "F", "F", "K", "K", "K", "K", "K", "F", "F", "F", "F", "F", "Mg", "Mg", "Mg", "Mg", "Mg", "F", "F", "F", "F", "F", "F", "F", "F", "F", "F", "K", "K", "K", "K", "K", "F", "F", "F", "F", "F", "Mg", "Mg", "Mg", "Mg", "Mg", "F", "F", "F", "F", "F", "F", "F", "F", "F", "F", "Zr", "Zr", "Zr", "Zr", "Zr", "Zr", "Zr", "Zr", "Zr", "Zr", "Zr", "Zr", "Zr", "Zr", "Zr", "Zr", "Zr", "Zr", "Zr", "Zr", "Zr", "Zr", "Zr", "Zr", "Zr", "Zr", "Zr", "Zr", "Zr", "Zr", "Zr", "Zr", "Zr", "Zr", "Zr", "Zr"], "positions_angstrom": [[-7.924, 7.924, 5.567], [-3.962, 3.962, 5.567], [-3.962, 7.924, 5.567], [-11.886, 7.924, 5.567], [0.0, 3.962, 5.567], [-5.943, 9.905, 5.5], [-1.981, 5.943, 5.5], [-5.943, 5.943, 5.5], [1.981, 1.981, 5.5], [-1.981, 1.981, 5.5], [-5.943, 9.906, 7.466], [-1.981, 5.943, 7.466], [-5.943, 5.943, 7.466], [1.981, 1.981, 7.466], [-1.981, 1.981, 7.466], [-7.924, 9.905, 7.494], [-3.962, 5.943, 7.494], [-7.924, 5.943, 7.494], [0.0, 1.981, 7.494], [0.0, 5.943, 7.494], [-5.943, 7.924, 7.494], [-1.981, 3.962, 7.494], [-5.943, 3.962, 7.494], [-9.905, 7.924, 7.494], [1.981, 3.962, 7.494], [-7.924, 7.924, 9.465], [-3.962, 3.962, 9.465], [-3.962, 7.924, 9.465], [0.0, 0.0, 9.465], [0.0, 3.962, 9.465], [-5.943, 9.905, 9.465], [-1.981, 5.943, 9.465], [-5.943, 5.943, 9.465], [1.981, 1.981, 9.465], [-1.981, 1.981, 9.465], [-5.95, 9.895, 11.436], [-1.987, 5.931, 11.437], [-5.931, 5.953, 11.436], [1.99, 1.992, 11.436], [-1.979, 1.979, 11.423], [-7.925, 9.909, 11.462], [-3.957, 5.937, 11.46], [-7.922, 5.942, 11.535], [0.013, 1.973, 11.5], [-0.009, 5.945, 11.505], [-5.941, 7.924, 11.451], [-1.974, 3.951, 11.469], [-5.947, 3.961, 11.538], [-9.897, 7.923, 11.535], [1.976, 3.968, 11.47], [-7.93, 7.912, 13.398], [-3.972, 3.956, 13.38], [-3.947, 7.938, 13.399], [0.022, -0.003, 13.377], [0.001, 3.956, 13.39], [-6.058, 9.79, 13.498], [-2.056, 5.811, 13.504], [-5.817, 6.059, 13.493], [2.051, 2.105, 13.503], [-1.969, 1.972, 13.451], [-5.889, 9.971, 15.453], [-1.874, 5.993, 15.463], [-5.977, 5.885, 15.45], [1.882, 1.926, 15.466], [-1.979, 1.958, 15.398], [-7.975, 10.002, 15.768], [-3.896, 5.827, 15.768], [-7.912, 5.95, 15.266], [-0.039, 1.829, 15.322], [0.044, 6.053, 15.285], [-5.937, 7.926, 15.76], [-1.782, 3.91, 15.747], [-5.982, 3.96, 15.26], [-9.851, 7.928, 15.253], [1.746, 3.978, 15.746], [5.497, 8.111, 18.066], [4.446, 5.282, 18.494], [-0.537, 6.535, 18.5], [2.389, 7.725, 18.036], [-2.874, 8.75, 18.525], [0.16, 9.762, 18.04], [-5.088, 11.003, 18.504], [-1.924, 11.919, 18.033], [-4.05, 14.06, 18.034], [2.582, 5.583, 20.829], [5.852, 6.41, 20.866], [0.505, 7.807, 20.878], [3.637, 8.517, 20.832], [-1.681, 9.971, 20.878], [1.411, 10.779, 20.873], [-3.87, 12.148, 20.859], [-4.788, 9.057, 20.893], [-7.006, 11.276, 20.885], [5.437, 8.263, 23.523], [4.556, 5.182, 23.523], [-0.726, 6.502, 23.523], [2.355, 7.383, 23.523], [-2.928, 8.704, 23.523], [0.154, 9.584, 23.523], [-5.129, 10.905, 23.523], [-2.047, 11.785, 23.523], [-4.248, 13.986, 23.523], [2.795, 5.622, 26.092], [5.877, 6.502, 26.092], [0.594, 7.823, 26.092], [3.676, 8.704, 26.092], [-1.607, 10.024, 26.092], [1.475, 10.905, 26.092], [-3.808, 12.226, 26.092], [-4.689, 9.144, 26.092], [-6.89, 11.345, 26.092]]}, "structure_relaxed_by_DFT": {"cell_angstrom": [[3.962, 3.962, 0.0], [-11.886, 7.924, 0.0], [0.0, 0.0, 31.592]], "elements": ["K", "K", "K", "K", "K", "F", "F", "F", "F", "F", "Mg", "Mg", "Mg", "Mg", "Mg", "F", "F", "F", "F", "F", "F", "F", "F", "F", "F", "K", "K", "K", "K", "K", "F", "F", "F", "F", "F", "Mg", "Mg", "Mg", "Mg", "Mg", "F", "F", "F", "F", "F", "F", "F", "F", "F", "F", "K", "K", "K", "K", "K", "F", "F", "F", "F", "F", "Mg", "Mg", "Mg", "Mg", "Mg", "F", "F", "F", "F", "F", "F", "F", "F", "F", "F", "Zr", "Zr", "Zr", "Zr", "Zr", "Zr", "Zr", "Zr", "Zr", "Zr", "Zr", "Zr", "Zr", "Zr", "Zr", "Zr", "Zr", "Zr", "Zr", "Zr", "Zr", "Zr", "Zr", "Zr", "Zr", "Zr", "Zr", "Zr", "Zr", "Zr", "Zr", "Zr", "Zr", "Zr", "Zr", "Zr"], "positions_angstrom": [[-7.924, 7.924, 5.567], [-3.962, 3.962, 5.567], [-3.962, 7.924, 5.567], [-11.886, 7.924, 5.567], [0.0, 3.962, 5.567], [-5.943, 9.905, 5.5], [-1.981, 5.943, 5.5], [-5.943, 5.943, 5.5], [1.981, 1.981, 5.5], [-1.981, 1.981, 5.5], [-5.943, 9.906, 7.466], [-1.981, 5.943, 7.466], [-5.943, 5.943, 7.466], [1.981, 1.981, 7.466], [-1.981, 1.981, 7.466], [-7.924, 9.905, 7.494], [-3.962, 5.943, 7.494], [-7.924, 5.943, 7.494], [0.0, 1.981, 7.494], [0.0, 5.943, 7.494], [-5.943, 7.924, 7.494], [-1.981, 3.962, 7.494], [-5.943, 3.962, 7.494], [-9.905, 7.924, 7.494], [1.981, 3.962, 7.494], [-7.924, 7.924, 9.465], [-3.962, 3.962, 9.465], [-3.962, 7.924, 9.465], [0.0, 0.0, 9.465], [0.0, 3.962, 9.465], [-5.943, 9.905, 9.465], [-1.981, 5.943, 9.465], [-5.943, 5.943, 9.465], [1.981, 1.981, 9.465], [-1.981, 1.981, 9.465], [-5.963, 9.884, 11.449], [-1.999, 5.919, 11.448], [-5.943, 5.943, 11.45], [1.979, 1.983, 11.447], [-1.994, 1.97, 11.42], [-7.936, 9.9, 11.416], [-3.969, 5.927, 11.421], [-7.934, 5.932, 11.515], [0.002, 1.96, 11.469], [-0.024, 5.94, 11.467], [-5.952, 7.914, 11.415], [-1.983, 3.942, 11.428], [-5.962, 3.952, 11.514], [-9.907, 7.913, 11.511], [1.96, 3.959, 11.426], [-7.943, 7.905, 13.397], [-3.993, 3.956, 13.384], [-3.98, 7.905, 13.392], [-0.006, -0.035, 13.365], [-0.023, 3.93, 13.396], [-6.111, 9.756, 13.457], [-2.09, 5.776, 13.462], [-5.82, 6.058, 13.459], [2.061, 2.108, 13.462], [-2.009, 1.958, 13.383], [-5.909, 9.961, 15.42], [-1.886, 5.989, 15.432], [-6.038, 5.847, 15.419], [1.834, 1.88, 15.432], [-2.009, 1.936, 15.324], [-8.02, 9.997, 15.744], [-3.931, 5.813, 15.719], [-7.953, 5.921, 15.111], [-0.083, 1.858, 15.131], [0.024, 5.993, 15.156], [-5.97, 7.907, 15.722], [-1.847, 3.894, 15.713], [-6.002, 3.932, 15.118], [-9.899, 7.905, 15.117], [1.745, 3.948, 15.713], [5.377, 8.095, 17.99], [4.486, 5.301, 18.539], [-0.574, 6.543, 18.526], [2.33, 7.69, 17.98], [-2.888, 8.739, 18.47], [0.079, 9.661, 17.965], [-5.052, 11.032, 18.464], [-1.98, 11.888, 17.986], [-4.094, 14.096, 17.998], [2.537, 5.599, 20.74], [5.984, 6.496, 20.803], [0.578, 7.89, 20.806], [3.682, 8.465, 20.797], [-1.626, 10.029, 20.785], [1.387, 10.773, 20.81], [-3.808, 12.206, 20.766], [-4.782, 9.072, 20.85], [-6.951, 11.274, 20.854], [5.526, 8.358, 23.485], [4.645, 5.276, 23.485], [-0.638, 6.597, 23.485], [2.444, 7.477, 23.485], [-2.839, 8.798, 23.485], [0.243, 9.678, 23.485], [-5.04, 10.999, 23.485], [-1.958, 11.88, 23.485], [-4.16, 14.081, 23.485], [2.884, 5.716, 26.054], [5.966, 6.597, 26.054], [0.683, 7.918, 26.054], [3.765, 8.798, 26.054], [-1.518, 10.119, 26.054], [1.564, 10.999, 26.054], [-3.719, 12.32, 26.054], [-4.6, 9.238, 26.054], [-6.801, 11.44, 26.054]]}, "notes_on_the_results": {"warnings": ["The ceramic's top, from which the height is taken, is at its highest F, and 0.27 Å above the bare face's. Of the atoms in its outer 1 Å, 5 of 10 F have risen by 0.24 to 0.27 Å and 5 of 10 F have sunk by 0.32 to 0.36 Å. The rest have kept their heights within 0.1 Å."]}, "run_times": ["search of a film's placings with PET-MAD (111 atoms): 92 s on 16 vCPUs (AMD EPYC).", "r²SCAN+rVV10 relaxation of a slab, 5 runs (36 to 111 atoms): 90 to 342 s each on 16 vCPUs (AMD EPYC).", "r²SCAN+rVV10 levels of a slab (111 atoms): 133 s on 16 vCPUs (Intel Xeon)."]}